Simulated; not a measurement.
{"series": "Al(N(CH3)2)3*, on the clean faces of conductors", "what_changes": "the face", "about": "These values are gathered from the members' own records, and the series may have further members that aren't given here. A pair of members is compared in the methods that have both. The methods disagree on it if two put it in opposite orders, each by more than any stated margin, and it's otherwise too close to tell if one is within that margin. Signs are counted likewise. A percentage is null where the mean size is within the margin. Agreement between methods doesn't show that they're right.", "quantities": [{"quantity": "the energy of Al(N(CH3)2)3(g) → Al(N(CH3)2)3*, in eV", "methods_and_checks": ["Plane-wave PAW DFT. rev-vdW-DF2 made the structures and vibrations, from starts that learned potentials proposed, and r²SCAN+rVV10, optB88-vdW and RPBE are single points on those structures. optB88-vdW is close kin to rev-vdW-DF2, so their agreement shows little, and RPBE has no dispersion, so it binds large fragments too weakly. A star marks what is adsorbed. Each fragment is alone in its cell on a clean face, where a film that grows is crowded and rough. Energies are electronic, with no zero-point energy unless they say so. Against 9 binding energies of H, O and small molecules on Ru, Rh and Ir, derived from measurements, the mean absolute error was 0.33 eV (29% of the mean size) in rev-vdW-DF2, 0.49 (43%) in r²SCAN+rVV10, 0.33 (29%) in optB88-vdW and 0.29 (25%) in RPBE. In rev-vdW-DF2, all of them were too strong. RPBE's error is mostly that of NH₃ and two alkanes, which it binds too weakly or not at all. In rev-vdW-DF2, 7 differences between them of over 0.2 eV (0.61 on average) were 25% off, and 100% had the right sign. So rev-vdW-DF2 missed our pass mark (0.2 eV and 25%, with differences under 50% off and 85% right in sign). Trends between faces are barely tested. No measured case had a halogen, a precursor or a large ligand, or was on Mo or a compound. In all 26 whole reactions that were checked against tabulated enthalpies (of metal halides, carbonyls and RuO₄), all four methods put the way from the gaseous precursor to the film too far uphill, by a mean 1.6 to 1.9 eV a molecule (47% to 57% of the mean size). Their spread doesn't show this error, and how it's shared among the steps is unknown."], "members": [{"member": "Al₃Sc(111)", "rev-vdW-DF2": -2.03, "r²SCAN+rVV10": -2.13, "optB88-vdW": -2.14, "RPBE": -0.32}, {"member": "Al₃Ta(110)", "rev-vdW-DF2": -2.96, "r²SCAN+rVV10": -3.16, "optB88-vdW": -2.99, "RPBE": -1.16}, {"member": "Al₃Ti(110)", "rev-vdW-DF2": -2.68, "r²SCAN+rVV10": -2.85, "optB88-vdW": -2.7, "RPBE": -0.92}, {"member": "CoAl(110)", "rev-vdW-DF2": -2.55, "r²SCAN+rVV10": -2.65, "optB88-vdW": -2.67, "RPBE": -0.68}, {"member": "D0₂₃-ZrAl₃(110)", "rev-vdW-DF2": -2.89, "r²SCAN+rVV10": -3.07, "optB88-vdW": -2.92, "RPBE": -1.16}, {"member": "IrAl(110)", "rev-vdW-DF2": -2.97, "r²SCAN+rVV10": -3.18, "optB88-vdW": -3.14, "RPBE": -1.1}, {"member": "NiAl(100)", "rev-vdW-DF2": -3.4, "r²SCAN+rVV10": -3.63, "optB88-vdW": -3.52, "RPBE": -1.72}, {"member": "NiAl(110)", "rev-vdW-DF2": -2.57, "r²SCAN+rVV10": -2.76, "optB88-vdW": -2.69, "RPBE": -0.75}, {"member": "Ni₂Al₃(10-11)", "rev-vdW-DF2": -3.16, "r²SCAN+rVV10": -3.33, "optB88-vdW": -3.27, "RPBE": -1.57}, {"member": "RhAl(110)", "rev-vdW-DF2": -2.69, "r²SCAN+rVV10": -2.9, "optB88-vdW": -2.85, "RPBE": -0.83}, {"member": "RuAl(100)", "rev-vdW-DF2": -2.96, "r²SCAN+rVV10": -3.12, "optB88-vdW": -3.05, "RPBE": -1.15}, {"member": "RuAl(110)", "rev-vdW-DF2": -2.96, "r²SCAN+rVV10": -3.32, "optB88-vdW": -2.93, "RPBE": -0.65}, {"member": "γ-TiAl(110)", "rev-vdW-DF2": -2.71, "r²SCAN+rVV10": -2.9, "optB88-vdW": -2.75, "RPBE": -1.03}, {"member": "η₂-CuAl(001)", "rev-vdW-DF2": -3.02, "r²SCAN+rVV10": -3.28, "optB88-vdW": -3.15, "RPBE": -1.33}, {"member": "θ-CuAl₂(001)", "rev-vdW-DF2": -2.69, "r²SCAN+rVV10": -2.92, "optB88-vdW": -2.8, "RPBE": -1.07}, {"member": "θ-CuAl₂(101)", "rev-vdW-DF2": -2.4, "r²SCAN+rVV10": -2.7, "optB88-vdW": -2.5, "RPBE": -0.72}], "agreement": {"margin": 0.05, "all methods but RPBE": {"on_each_member's_sign": {"agree": 16, "disagree": 0}, "on_each_pair's_order": {"agree": 98, "disagree": 3, "too_close_to_tell": 19}}, "all methods": {"on_each_member's_sign": {"agree": 16, "disagree": 0}, "on_each_pair's_order": {"agree": 87, "disagree": 14, "too_close_to_tell": 19}}, "r²SCAN+rVV10 against rev-vdW-DF2": {"on_each_member's_sign": {"agree": 16, "disagree": 0}, "on_each_pair's_order": {"agree": 101, "disagree": 0, "too_close_to_tell": 19}, "mean_difference": -0.204, "mean_absolute_difference_as_percent_of_the_mean_size": 7.3, "mean_absolute_difference_in_changes_between_members_as_percent_of_their_mean_size": 20.2}, "optB88-vdW against rev-vdW-DF2": {"on_each_member's_sign": {"agree": 16, "disagree": 0}, "on_each_pair's_order": {"agree": 103, "disagree": 0, "too_close_to_tell": 17}, "mean_difference": -0.0894, "mean_absolute_difference_as_percent_of_the_mean_size": 3.3, "mean_absolute_difference_in_changes_between_members_as_percent_of_their_mean_size": 17.2}, "RPBE against rev-vdW-DF2": {"on_each_member's_sign": {"agree": 16, "disagree": 0}, "on_each_pair's_order": {"agree": 92, "disagree": 8, "too_close_to_tell": 20}, "mean_difference": 1.78, "mean_absolute_difference_as_percent_of_the_mean_size": 63.8, "mean_absolute_difference_in_changes_between_members_as_percent_of_their_mean_size": 45.1}}}]}